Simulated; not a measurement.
{"formula": "Ti5Te", "space_group": "Cmmm", "property": "surface energy and work function", "of": {"face": "(1 1 0)", "terminations": ["Te, with Ti at 0.68 Å beneath it as cut", "Ti, with Ti at 0.60 Å and Ti at 1.28 Å beneath it as cut"]}, "method": {"name": "r²SCAN on a slab", "program": "dft", "known_error": "In our r²SCAN tests on four faces of Fe and Ni, work functions were 0.25 to 1.0 eV too low, and Fe's mean surface energy matched measurement; other magnets' are untested."}, "notes": ["The slab was started in the crystal's magnetic order, and no other was tried at the face.", "The surface stress is rough: in our test on one face of a metal, it went from 0.8 to 1.9 N/m with the mesh and the thickness.", "The moments are sizes, for each element's outermost atoms, however deep those lie. Each is within a sphere whose radius is about 0.4 of its atom's shortest bond, so a change in that bond at the face changes the value by that alone.", "The cut breaks 29.3 Ti–Ti (2.86 to 3.06 Å) and 22.0 Ti–Te (2.86 to 3.06 Å) bonds per nm², for the two new faces together.", "The slab's two sides differ, so its energy and stress are their means, and any pair of numbers is in the order of the terminations.", "The slab is bare and stoichiometric. A learned potential (PET-OMat) chose its cut and starting positions, from which r²SCAN relaxed it, with its middle held. A reconstruction may have been missed, and no other thickness was tried.", "The values leave out spin–orbit coupling.", "The remaining notes are on the crystal's structure and ground state.", "r²SCAN can give a metal moments that are too large, or that the real one lacks, and can choose the wrong order."], "values": {"mean_surface_energy_J_per_m2": 1.44, "work_function_eV": [3.92, 3.59], "mean_tensile_surface_stress_averaged_over_directions_N_per_m": 1.4, "outer_atoms_move_out_from_slab_middle_A": [{"Te": -0.05}, {"Ti": -0.15}], "moment_within_spheres_of_topmost_atoms_μB": [{"Ti": 1.09}, {"Ti": {"least": 0.63, "greatest": 1.09}}], "their_moment_within_spheres_in_the_crystal_μB": [{"Ti": 0.1}, {"Ti": 0.1}]}, "structure": {"cell": {"a": 4.103, "b": 13.102, "c": 3.983}, "sites": [["Ti", "2a", 0, 0, 0], ["Ti", "4i", 0, 0.3268, 0], ["Ti", "4j", 0, 0.1728, 0.5], ["Te", "2c", 0.5, 0, 0.5]], "relaxed_in": "r²SCAN", "starting_structure": "a calculated one from the Alexandria database", "slab": {"atoms": 36, "thickness_A": 11.8, "surface_cell": {"a": 6.86, "b": 7.97, "gamma": 90.0}}}, "ground_state": {"method": "r²SCAN", "program": "dft", "energy_above_hull_meV_per_atom": 75, "magnetic_order": "antiferromagnetic"}, "notes_on_the_results": {"notes": ["Another cut of this face gives 1.4 J/m²."]}, "run_times": {"this_property": ["The learned potential PET-OMat, first guess at the structure, which DFT may not use (12 atoms): 8 s on 4 vCPUs (AMD EPYC).", "The learned potential PET-OMat, screening and relaxations of candidate slabs, 3 runs (at most 96 atoms): from 43 s (1 face) to 2.6 min (13 faces) on 16 vCPUs, summing to 4.4 min.", "r²SCAN relaxation in a fixed cell, 4 runs (spin-polarised, cell with vacuum): from 2.1 min (24 atoms, 49 k-points, 5 steps) to 9.8 min (36 atoms, 30 k-points, 11 steps) on 16 vCPUs (AMD EPYC), summing to 24 min.", "r²SCAN single point, 7 runs (spin-polarised): from 71 s (12 atoms, 10×10×10 k-mesh) to 5.3 min (48 atoms, 56 k-points, cell with vacuum) on 16 vCPUs (AMD EPYC), summing to 19 min.", "Together these used 13 vCPU-hours.", "These runs were for 4 cuts of its faces together."]}}